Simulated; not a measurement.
{"formula": "AgScTe2", "space_group": "P-42_1m", "property": "phonon spectrum", "method": {"name": "harmonic phonons by finite displacements in r²SCAN+rVV10", "program": "The DFT code for the forces and phonopy 4.13 for the interpolation, with our own scripts for the force constants and sums", "known_error": "In our tests of r²SCAN on insulators without moments, the highest optical frequency at Γ, without any longitudinal shift, was typically 1.3% from the measured one (91 crystals) and the entropy at 298 K 1.2% (62), with nine in ten within about 6 and 4%, but one soft polar mode was 30% too low."}, "notes": ["The force constants are from frozen waves at 6 distinct wavevectors, on a superlattice that is at least 8 Å across.", "The LO–TO splitting is from Born charges and ε∞ found by perturbation theory with r²SCAN.", "The optical frequencies at Γ are without the shift of the longitudinal modes.", "On a superlattice under 10 Å across the displacements may be off by 5% or more, since it has few of the long waves on which they rest.", "The sums over the modes are given whether or not the crystal survives to each temperature, and leave out anharmonicity and thermal expansion.", "An instability between the calculated wavevectors could be missed, as could a weak one to a uniform strain.", "The Debye temperature is that of a Debye spectrum with the same mean frequency, and can lie far from the usual one, which rests on the sound waves.", "The dispersion's lines are in the reciprocal axes of the conventional cell, and run from Γ up to the wave that doubles the primitive cell. A point with * is interpolated, which is least sure for the lowest branches, and can make a real mode imaginary. At ζ = 0 the longitudinal modes have their shift for that direction. On a superlattice under 10 Å across, a low mode with * can be off by half or more, as one was in our test of HfVGe.", "The values leave out spin–orbit coupling.", "The remaining notes are on the crystal's structure and ground state.", "r²SCAN+rVV10 puts Cu's and Ag's filled d levels too high, so such a compound's gap is typically 0.6 to 1.1 eV too narrow, and can close."], "caution": "The crystal's structure or ground state is in some doubt; see the notes after the results.", "values": {"has_imaginary_modes": false, "highest_frequency_cm-1": 235, "optical_frequencies_at_gamma_cm-1": [42, 44, 44, 71, 71, 83, 92, 108, 123, 125, 125, 129, 139, 139, 145, 165, 165, 174, 179, 201, 201], "highest_longitudinal_frequency_at_gamma_cm-1": 235, "frequencies_at_zone_boundary_cm-1": {"M": [35, 35, 43, 43, 48, 48, 64, 64, 105, 105, 115, 115, 119, 119, 139, 139, 139, 139, 165, 165, 181, 181, 205, 205], "A": [36, 36, 42, 42, 70, 70, 82, 82, 93, 93, 95, 95, 121, 121, 137, 137, 145, 145, 159, 159, 184, 184, 206, 206], "X": [36, 36, 44, 44, 58, 58, 77, 77, 94, 94, 101, 101, 122, 122, 131, 131, 141, 141, 175, 175, 182, 182, 213, 213], "Z": [38, 38, 46, 53, 53, 73, 88, 88, 97, 109, 111, 112, 112, 128, 129, 130, 138, 138, 161, 161, 175, 175, 206, 209], "R": [41, 41, 43, 43, 65, 65, 74, 74, 91, 91, 108, 108, 125, 125, 132, 132, 140, 140, 162, 162, 171, 171, 214, 214]}, "dispersion_cm-1": {"(ζ, 0, 0)": {"ζ = 0": [0, 0, 0, 42, 44, 45, 71, 72, 83, 92, 108, 123, 125, 125, 129, 139, 143, 145, 165, 174, 179, 199, 201, 218], "ζ = 1/8*": [12, 15, 20, 41, 47, 49, 69, 71, 84, 93, 108, 121, 122, 126, 131, 138, 142, 143, 166, 174, 179, 197, 203, 218], "ζ = 1/4*": [23, 27, 36, 40, 54, 57, 65, 69, 86, 94, 107, 118, 122, 127, 128, 137, 138, 143, 169, 175, 180, 193, 206, 217], "ζ = 3/8*": [31, 36, 39, 45, 57, 61, 70, 74, 88, 95, 102, 112, 122, 124, 127, 135, 140, 143, 172, 176, 180, 187, 210, 216], "ζ = 1/2": [36, 36, 44, 44, 58, 58, 77, 77, 94, 94, 101, 101, 122, 122, 131, 131, 141, 141, 175, 175, 182, 182, 213, 213]}, "(ζ, ζ, 0)": {"ζ = 0": [0, 0, 0, 42, 44, 45, 71, 72, 83, 92, 108, 123, 125, 125, 129, 139, 143, 145, 165, 174, 179, 199, 201, 218], "ζ = 1/8*": [15, 18, 30, 40, 47, 54, 68, 69, 85, 94, 109, 118, 122, 126, 132, 139, 139, 144, 166, 174, 179, 198, 202, 218], "ζ = 1/4*": [25, 33, 38, 45, 49, 60, 65, 77, 87, 98, 105, 113, 119, 125, 136, 136, 139, 140, 167, 176, 179, 192, 203, 215], "ζ = 3/8*": [32, 36, 43, 46, 49, 53, 64, 69, 99, 102, 109, 115, 119, 122, 136, 138, 138, 139, 166, 173, 180, 182, 204, 209], "ζ = 1/2": [35, 35, 43, 43, 48, 48, 64, 64, 105, 105, 115, 115, 119, 119, 139, 139, 139, 139, 165, 165, 181, 181, 205, 205]}, "(0, 0, ζ)": {"ζ = 0": [0, 0, 0, 42, 44, 44, 71, 71, 83, 92, 108, 123, 125, 125, 129, 139, 139, 145, 165, 165, 174, 201, 201, 235], "ζ = 1/8*": [18, 18, 32, 43, 45, 45, 72, 72, 85, 94, 108, 124, 124, 124, 129, 139, 139, 143, 164, 164, 177, 197, 197, 233], "ζ = 1/4*": [32, 32, 44, 47, 47, 58, 76, 76, 91, 97, 109, 121, 121, 126, 129, 138, 140, 140, 164, 164, 185, 186, 186, 227], "ζ = 3/8*": [37, 37, 45, 51, 51, 70, 83, 83, 97, 102, 110, 116, 116, 127, 129, 133, 139, 139, 162, 162, 178, 178, 196, 218], "ζ = 1/2": [38, 38, 46, 53, 53, 73, 88, 88, 97, 109, 111, 112, 112, 128, 129, 130, 138, 138, 161, 161, 175, 175, 206, 209]}}, "density_of_states": {"bin_width_cm-1": 20, "percent_of_modes": [0, 8, 14, 10, 9, 10, 20, 3, 12, 6, 6, 1]}, "mean_frequency_cm-1": 114, "mean_frequency_by_element_cm-1": {"Ag": 79, "Sc": 165, "Te": 106}, "debye_temperature_of_the_mean_frequency_K": 219, "widest_gap_cm-1": 14, "branch_groups": [{"branches": 18, "range_cm-1": [0, 145], "kinetic_energy_percent": {"Te": 60, "Ag": 33}}, {"branches": 6, "range_cm-1": [159, 235], "kinetic_energy_percent": {"Sc": 78, "Te": 21}}], "zero_point_energy_meV_per_atom": 21.2, "vibrational_free_energy_meV_per_atom": {"50 K": 20, "100 K": 13, "200 K": -15, "298 K": -55, "600 K": -221, "1000 K": -501}, "vibrational_entropy_J_per_K_mol_atoms": {"50 K": 7.8, "100 K": 18.9, "200 K": 34.0, "298 K": 43.5, "600 K": 60.7, "1000 K": 73.4}, "isochoric_heat_capacity_J_per_K_mol_atoms": {"50 K": 12.0, "100 K": 19.6, "200 K": 23.3, "298 K": 24.2, "600 K": 24.8, "1000 K": 24.9}, "isochoric_specific_heat_at_298_K_J_per_g_K": 0.237, "mean_on_site_force_constant_N_per_m": {"Ag": 50, "Sc": 78, "Te": 98}, "rms_displacement_along_one_axis_at_298_K_Å": {"Ag": 0.149, "Sc": 0.11, "Te": 0.106}, "rms_displacement_along_one_axis_at_0_K_Å": {"Ag": 0.05, "Sc": 0.052, "Te": 0.04}, "rms_displacement_by_axis_at_298_K_Å": {"Ag": {"c": 0.148, "perpendicular to c": 0.149}, "Sc": {"c": 0.107, "perpendicular to c": 0.112}, "Te": {"c": 0.104, "perpendicular to c": 0.107}}}, "structure": {"cell": {"a": 6.884, "c": 4.455}, "sites": [["Ag", "2a", 0, 0, 0], ["Sc", "2c", 0, 0.5, 0.1934], ["Te", "4e", 0.2005, 0.7005, 0.7058]], "relaxed_in": "r²SCAN+rVV10", "starting_structure": "a calculated one, made by putting other elements into a structure from the Materials Project or the Crystallography Open Database and relaxing it with the learned potential PET-OMat"}, "ground_state": {"method": "r²SCAN+rVV10", "program": "dft", "energy_above_hull_meV_per_atom": 18, "magnetic_order": "none"}, "notes_on_the_results": {"notes": ["The zone's boundary is listed only where a wave doubles the cell. The softest mode there has 61% of its kinetic energy on Ag and 39% on Te, and moves the atoms mostly perpendicular to c. Ag moves furthest.", "The remaining notes are on the crystal's structure and ground state.", "Another structure of this formula, one built by analogy with a form of AgScSe₂, in space group P-3m1, lies 14 meV per atom below the crystal."]}, "run_times": {"this_property": ["r²SCAN+rVV10 single point (8 atoms, 360 k-points): 49 s on 4 vCPUs (Intel Xeon).", "r²SCAN+rVV10 single point, 33 runs: from 14 s (8 atoms, 360 k-points) to 1.8 min (16 atoms, 180 k-points) on 16 vCPUs, summing to 31 min.", "r²SCAN DFPT permittivity and Born charges with their ground state (8 atoms, 180 k-points, further k-points of its own for the field's response): 73 s on 16 vCPUs (Intel Xeon).", "phonopy, phonon spectrum and thermal properties from given force constants (8 atoms): 2 s on 4 vCPUs (AMD EPYC).", "phonopy, phonon density of states from given force constants (8 atoms): 2 s on 4 vCPUs (AMD EPYC).", "phonopy, phonon dispersion from given force constants (8 atoms): 1 s on 4 vCPUs (AMD EPYC).", "Together these used 8.7 vCPU-hours."]}}